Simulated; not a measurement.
{"formula": "SbSeF", "space_group": "P3m1", "property": "effective masses", "method": {"name": "r²SCAN+rVV10 without spin–orbit coupling or phonons, as the bare bands' conductivity masses, averaged over each edge's carriers at 300 K", "program": "The DFT code and BoltzTraP2 26.3.1", "known_error": "In our tests against HSE06 with spin–orbit coupling, r²SCAN's mean masses were 8% off for the electrons of 12 semiconductors and 13% off for the holes of nine, which were mostly too light."}, "notes": ["A carrier's mass is the harmonic mean over directions.", "The distance to the next band is the least at one k-point, among the states within 0.1 eV of the edge.", "Spin–orbit coupling on its heavy atoms can change the masses markedly.", "Coordinates of k are in the reciprocal axes of the conventional cell.", "The remaining notes are on the crystal's structure and ground state.", "With spin–orbit coupling a gap in r²SCAN+rVV10 is usually too narrow, so it needn't be nearer the real one than the gap without."], "caution": "The crystal's structure or ground state is in some doubt; see the notes after the results.", "values": {"electron_mass_mₑ": 0.23, "electron_masses_by_direction_mₑ": {"in the ab plane": 0.21, "along c": 0.27}, "electron_density_of_states_mass_mₑ": 0.22, "effective_density_of_conduction_states_at_300_K_per_cm3": 2.6e+18, "conduction_bottom_at": "A", "distance_to_the_next_conduction_band_eV": 2.02, "hole_mass_mₑ": 0.58, "hole_masses_by_direction_mₑ": {"in the ab plane": 1.1, "along c": 0.3}, "hole_density_of_states_mass_mₑ": 1.2, "effective_density_of_valence_states_at_300_K_per_cm3": 3.3e+19, "valence_top_at": "near k = (0.04, 0.01, 0.5)", "distance_to_the_next_valence_band_eV": 1.31}, "structure": {"cell": {"a": 3.95, "c": 4.698}, "sites": [["Sb", "1a", 0, 0, 0], ["Se", "1b", "1/3", "2/3", 0.3323], ["F", "1c", "2/3", "1/3", 0.8361]], "relaxed_in": "r²SCAN+rVV10", "starting_structure": "a calculated one from the Alexandria database"}, "ground_state": {"method": "r²SCAN+rVV10", "program": "dft", "energy_above_hull_meV_per_atom": 105, "magnetic_order": "none"}, "notes_on_the_results": {"notes": ["The valence band comes within 0.02 eV of its top at A too.", "The remaining notes are on the crystal's structure and ground state.", "At its size, the gap in r²SCAN+rVV10 is typically 20 to 40% too narrow, by our tests, and can be under half the real one."]}, "run_times": {"this_property": ["r²SCAN+rVV10 single point with band energies, 7 runs (3 atoms, 448 k-points): from 6 s (bands at 1 k-point) to 11 s (bands at 172 k-points) on 4 vCPUs (AMD EPYC), summing to 59 s.", "BoltzTraP2, band interpolation and Boltzmann transport (3 atoms, 2 bands, 472 irreducible k-points): 47 s on 4 vCPUs (AMD EPYC).", "Together these used 7.1 vCPU-minutes."]}}